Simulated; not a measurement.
{"formula": "RbMgSnTe3", "space_group": "P2_1/m", "property": "relaxed structure and formation energy", "method": {"name": "r²SCAN+rVV10", "program": "dft"}, "notes": ["A learned potential took the relaxation's first steps, and DFT finished it. No distortion of lower symmetry was looked for, except any that an order of spins or orbitals brings, so the crystal may be unstable against one.", "The values with spin–orbit coupling rest on a further run, with no atom moved. All the others leave it out.", "The hull is built from a list of measured and predicted phases of these elements, in the same method. Most of those were relaxed by a learned potential and then loosely by DFT, which in a few left the potential's cell as it was.", "The states at the Fermi level are averaged over about 0.1 eV.", "A label such as Te1 counts that element's sites, in the structure's order.", "The formation energy is relative to bcc Rb, hcp Mg, grey Sn and trigonal Te.", "Our list of phases has no other structure of this formula, so none was compared."], "values": {"formation_energy_eV_per_atom": -0.755, "energy_above_hull_meV_per_atom": 81, "cohesive_energy_eV_per_atom": 3.03, "band_gap_eV": 0.0, "states_at_fermi_level_per_eV_per_atom": 0.34, "unenhanced_sommerfeld_coefficient_mJ_per_K2_per_mol_of_atoms": 0.8, "density_g_per_cm3": 4.64, "volume_Å3_per_atom": 36.49, "magnetic_order": "none", "formation_energy_with_spin_orbit_eV_per_atom": -0.748, "band_gap_with_spin_orbit_eV": 0.0, "states_at_fermi_level_with_spin_orbit_per_eV_per_atom": 0.36, "dimensions_of_bonding": 3, "is_polar": false, "nearest_neighbours_Å": {"Mg–Te": 2.77, "Sn–Te": 2.91, "Rb–Te": 3.7}, "neighbours": {"Rb": "7 Te (4 at 3.70, 1 at 3.72 and 2 at 3.84 Å)", "Mg": "4 Te (2 at 2.77, 1 at 2.79 and 1 at 2.85 Å) [MgTe₄ tetrahedron, angles 102 to 114°]", "Sn": "6 Te (1 at 2.91, 4 at 3.06 and 1 at 3.60 Å)", "Te1": "1 Mg at 2.79 Å, 2 Sn at 3.06 Å and 3 Rb (1 at 3.72 and 2 at 3.84 Å)", "Te2": "3 Sn (1 at 2.91 and 2 at 3.06 Å) and 2 Rb at 3.70 Å", "Te3": "3 Mg (2 at 2.77 and 1 at 2.85 Å), 1 Sn at 3.60 Å and 2 Rb at 3.70 Å"}, "shortest_distances_of_other_pairs_Å": {"Mg–Mg": 3.32, "Mg–Sn": 3.84}, "lowest_mixture_of_other_formulas": [{"formula": "Rb2MgSnTe4", "space_group": "I-42m", "share_of_atoms": 0.667, "formation_energy_eV_per_atom": -0.925, "structure_is_from": "Alexandria"}, {"formula": "MgTe", "space_group": "P6_3mc", "share_of_atoms": 0.167, "formation_energy_eV_per_atom": -1.029, "structure_is_from": "the Materials Project"}, {"formula": "SnTe", "space_group": "Fm-3m", "share_of_atoms": 0.167, "formation_energy_eV_per_atom": -0.283, "structure_is_from": "the Materials Project"}], "energy_above_that_mixture_meV_per_atom": 81}, "structure": {"cell": {"a": 9.988, "b": 4.32, "c": 10.675, "beta": 108.08}, "sites": [["Rb", "2e", 0.214, 0.25, 0.2517], ["Mg", "2e", 0.084, 0.25, 0.6158], ["Sn", "2e", 0.6663, 0.25, 0.1144], ["Te", "2e", 0.1169, 0.25, 0.8854], ["Te", "2e", 0.5251, 0.25, 0.8312], ["Te", "2e", 0.7927, 0.25, 0.4688]], "relaxed_in": "r²SCAN+rVV10", "before_relaxation": {"source": "a calculated one from the Alexandria database", "space_group": "P2_1/m", "cell": {"a": 10.286, "b": 4.376, "c": 10.879, "beta": 108.45}, "sites": [["Rb", "2e", 0.2096, 0.25, 0.2477], ["Mg", "2e", 0.0843, 0.25, 0.6132], ["Sn", "2e", 0.6627, 0.25, 0.1163], ["Te", "2e", 0.1243, 0.25, 0.8812], ["Te", "2e", 0.5262, 0.25, 0.833], ["Te", "2e", 0.7969, 0.25, 0.4714]]}}, "notes_on_the_results": {"notes": ["Through its 4 Te, Mg shares edges with 2 Mg and 2 Sn, and corners with 2 Mg (Mg–Te–Mg 102°) and 1 Sn. Through its 6 Te, Sn shares edges with 2 Mg and 4 Sn, and a corner with 1 Mg. That count leaves out Rb.", "No lower state came from starting with parallel or opposed spins."], "on_the_method": {"known_error": "On compounds with a large volume per atom in our tests, it missed measured formation enthalpies by 0.06 eV per atom and volumes by 1.7% on average. Its competing phases and elements may have used any of our builds. Put on one zero, their energies agreed within 0.13 meV per atom in nine of ten, but about one magnetic run in fifty ended in another state."}}, "run_times": {"relaxation_and_ground_state": ["The learned potential PET-MAD, first guess at the structure, which DFT may not use (12 atoms): 13 s on 4 vCPUs (AMD EPYC).", "r²SCAN+rVV10 single point (12 atoms, 30 k-points, spin-polarised): 32 s on 4 vCPUs (Intel Xeon).", "r²SCAN+rVV10 single point, 11 runs (light settings): from 8 s (12 atoms, 72 k-points) to 57 s (24 atoms, 36 k-points, spin-polarised) on 16 vCPUs (Intel Xeon), summing to 3.2 min.", "r²SCAN+rVV10 relaxation, 2 runs (12 atoms): 34 s (216 k-points, 5 steps) and 45 s (84 k-points, 8 steps) on 16 vCPUs (Intel Xeon).", "r²SCAN+rVV10 single point with band energies (12 atoms, 100 k-points, bands at 162 k-points): 23 s on 16 vCPUs (Intel Xeon).", "r²SCAN+rVV10 single point with density of states (12 atoms, 48 k-points, 384-point k-mesh for the density of states): 17 s on 16 vCPUs (Intel Xeon).", "r²SCAN+rVV10+SOC single point with density of states (12 atoms, 48 k-points, 384-point k-mesh for the density of states): 54 s on 16 vCPUs (Intel Xeon).", "Together these used 1.7 vCPU-hours."]}}